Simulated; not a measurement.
{"formula": "CoB2O4", "space_group": "C2/c", "property": "surface energy and band edges", "of": {"face": "(1 0 0)", "termination": "B, with 2 O at 0.40 Å beneath it as cut"}, "method": {"name": "r²SCAN+U (U = 2.3 eV on Co) on a slab, with HSE06 for the band edges that are marked so", "program": "dft", "known_error": "Magnets with a gap are untested, and on ten faces of other crystals ionisation energies were on average 0.8 eV too low in r²SCAN and 0.4 eV off in HSE06, and up to 1.7 and 1.1 too low. No slab in those tests had a U."}, "notes": ["The slab was started in the crystal's magnetic order, and no other was tried at the face.", "The moments are sizes, for each element's outermost atoms, however deep those lie. Each is within a sphere whose radius is about 0.4 of its atom's shortest bond, so a change in that bond at the face changes the value by that alone.", "The cut breaks 16.1 B–O (1.53 Å) bonds per nm², for the two new faces together.", "The slab is bare and stoichiometric. A learned potential (PET-OMat) chose its cut and starting positions, from which r²SCAN+U relaxed it, with its middle held. A reconstruction may have been missed.", "The remaining notes are on the crystal's structure and ground state.", "In our tests on oxides, the gap in r²SCAN with a U missed measured ones by 0.5 eV on average, and was about as often too wide as too narrow.", "r²SCAN+U can choose the wrong magnetic order, or give one to a crystal that really has none."], "caution": "Some of these results are doubtful; see the notes after them.", "values": {"surface_energy_J_per_m2": 0.42, "ionisation_energy_eV": 6.45, "electron_affinity_eV": 3.3, "ionisation_energy_hse06_eV": 6.95, "electron_affinity_hse06_eV": 2.7, "gap_at_face_eV": 3.14, "tensile_surface_stress_averaged_over_directions_N_per_m": 1.6, "outer_atoms_move_out_from_slab_middle_A": {"B": -0.28}, "moment_within_spheres_of_topmost_atoms_μB": {"Co": 2.59}, "their_moment_within_spheres_in_the_crystal_μB": {"Co": 2.62}}, "structure": {"cell": {"a": 9.354, "b": 5.616, "c": 4.429, "beta": 108.42}, "sites": [["Co", "4e", 0, 0.1568, 0.25], ["B", "8f", 0.1865, 0.3922, 0.875], ["O", "8f", 0.139, 0.4131, 0.533], ["O", "8f", 0.1448, 0.1527, 0.9781]], "relaxed_in": "r²SCAN+U (U = 2.3 eV on Co)", "starting_structure": "a calculated one from the Materials Project", "slab": {"atoms": 84, "thickness_A": 26.6, "surface_cell": {"a": 4.43, "b": 5.62, "gamma": 90.0}}}, "ground_state": {"method": "r²SCAN+U", "program": "dft", "energy_above_hull_meV_per_atom": 47, "magnetic_order": "antiferromagnetic"}, "notes_on_the_results": {"notes": ["In HSE06 the crystal and the slab may have their open shells in different states, so its band edges are less sure.", "In the slab's middle, the orbitals that have a U started from the crystal's own filling. Near its faces they went on from a thinner slab's, which had started from that too. The free atoms were slightly shaken. Some or all of the outer Co ions ended in another filling than the crystal's. The outer ions' other fillings weren't searched, and one may lie lower."]}, "run_times": {"this_property": ["The learned potential PET-OMat, first guess at the structure, which DFT may not use (28 atoms): 14 s on 4 vCPUs (AMD EPYC).", "The learned potential PET-OMat, screening and relaxations of candidate slabs, 4 runs: from 1.9 min (at most 96 atoms, 1 face) to 8.8 min (at most 200 atoms, 6 faces) on 16 vCPUs (AMD EPYC), summing to 19 min.", "r²SCAN+U relaxation in a fixed cell, 7 runs (spin-polarised): from 36 s (28 atoms, 60 k-points, 5 steps) to 5.0 min (84 atoms, 8 k-points, cell with vacuum, 7 steps) on 16 vCPUs (AMD EPYC), summing to 14 min.", "r²SCAN+U single point, 8 runs (spin-polarised): from 11 s (28 atoms, 60 k-points) to 87 s (84 atoms, 20 k-points, cell with vacuum) on 16 vCPUs (AMD EPYC), summing to 4.8 min.", "r²SCAN+U single point with band energies (84 atoms, 20 k-points, bands at 46 k-points, spin-polarised, cell with vacuum): 3.5 min on 16 vCPUs (AMD EPYC).", "r²SCAN+U single point with band energies, 2 runs (28 atoms, bands at 1 k-point, spin-polarised): 18 s (30 k-points) and 21 s (36 k-points) on 4 vCPUs (AMD EPYC).", "HSE06 single point with band energies (28 atoms, 30 k-points, bands at 1 k-point, spin-polarised): 73 s on 16 vCPUs (AMD EPYC).", "HSE06 single point (56 atoms, 9 k-points, spin-polarised, cell with vacuum): 96 min on 16 vCPUs (AMD EPYC).", "Together these used 37 vCPU-hours.", "These runs were for 3 cuts of its faces together."]}}